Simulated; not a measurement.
{"molecule": "WO2(OH)", "what": "The cross section and rate for the ionisation of hydroxodioxotungsten by electrons, with its polarisability, in the gas", "formula": "HO3W", "ligands": {"OH": "hydroxo"}, "about": "Each species is calculated as one molecule in vacuum, in its lowest form found. Molecules are chosen to fill series, and some have never been made.", "series": ["The ions of MO2(OH), in the gas", "The ions of WO2X, in the gas", "The ions of WOₙ(OH), in the gas", "The ions of WO2(OH)ₙ, in the gas"], "method": {"structure": "The lowest form found of the neutral, a doublet, from starts that the learned potential OrbMol-v2 proposed. It was relaxed in ωB97X-D3(BJ), in PySCF.", "cross_section": "The binary-encounter-Bethe (BEB) model of Kim and Rudd (Phys. Rev. A 50, 3954), a formula with no fitted constant, on the binding and kinetic energies of Hartree–Fock orbitals from PySCF 2.15.1. Those are in def2-TZVP. The level with the largest share (90%) of the orbital that ωB97X-D3(BJ)'s ion lacks is moved to ωB97M-V's vertical ionisation energy, as is any that lies above that, and the others keep Hartree–Fock's energies, which are often too deep. The rates depend strongly on those levels, so they're rougher than the peak. It's the total over all the ions that a collision gives, but leaves out excitation followed by autoionisation. Orbitals of like energies are listed together. Atoms beyond Ne have that basis uncontracted, and SBKJC core potentials, after Huo and Kim (Chem. Phys. Lett. 319, 576). Ionisation from those cores is left out.", "on_G₀W₀'s_levels": "The same sum, on ωB97X-D3(BJ)'s orbitals in that basis, with their binding energies from PySCF's G₀W₀ (density-fitted, by analytic continuation), and with no level moved. Each estimates a band of the photoelectron spectrum, without spin–orbit coupling, though beyond about 20 eV a real band often breaks up into satellites. Levels that DFT puts deeper than 40 eV only keep DFT's energies, and are marked so. A level's make-up is Löwdin's, in the free atoms' orbitals. Each spin has levels of its own, which only roughly stand for the ion's multiplets.", "dipole_and_polarisability": "ωB97M-V without its VV10 term, in PySCF, with all electrons in x2c-TZVPPall and diffuse functions. The polarisability is the electronic part alone, from the dipole in small static fields."}, "checks_against_measurements": ["On 1 measured peak cross section of a transition metal's compound, BEB on Hartree–Fock's levels is off by 0.30 Å² (2.0%), but that is too few to judge. BEB on G₀W₀'s levels is off by 9.7%.", "The rates, and the cross sections away from the peak, aren't checked.", "On 23 measured first photoelectron bands of transition metals' compounds (mostly closed shells), G₀W₀ is off by a mean of 0.25 eV (2.6%) and at most 0.7 eV, which passes the limit of 5% that was set beforehand. Their deeper levels aren't checked.", "On 16 measured polarisabilities (of hydrides, halides, three metallocenes and OsO4), ωB97M-V is off by a mean of 0.31 Å³ (3.6%), which passes the limit of 6% that was set beforehand, as do its trends. It had no case like this one, so this counts as unchecked."], "vertical_ionisation_energy_eV": {"ωB97M-V": 9.79, "PBE0-D3(BJ)": 9.78, "r²SCAN-D4": 9.71, "B2GP-PLYP-D3(BJ)": 9.5, "CCSD(T)": 9.6}, "Hartree–Fock_orbitals_[binding_eV,kinetic_eV,electrons]": [[11.1, 39.3, 1, "moved to the ionisation energy"], [12.7, 54.0, 2], [13.5, 63.7, 1], [13.8, 58.4, 1], [14.2, 49.7, 1], [14.2, 62.7, 1], [14.5, 58.9, 1], [15.1, 61.8, 2], [15.8, 53.3, 1], [15.8, 57.7, 2], [16.3, 58.1, 2], [17.0, 56.4, 2], [20.6, 53.4, 2], [33.4, 80.4, 2], [34.5, 82.8, 2], [37.2, 74.4, 2], [55.1, 51.5, 1], [56.8, 49.3, 2], [58.0, 49.4, 3], [97.2, 36.7, 2], [560.4, 794.6, 6]], "BEB_cross_section_Å²": {"10 eV": 0.0125, "12 eV": 0.138, "15 eV": 0.537, "20 eV": 2.07, "30 eV": 4.63, "50 eV": 7.03, "70 eV": 7.89, "100 eV": 8.13, "200 eV": 7.04, "500 eV": 4.44, "1000 eV": 2.77}, "its_peak": {"eV": 94, "Å²": 8.13}, "BEB_rate_coefficient_for_Maxwellian_electrons_m³_per_s": {"kT = 2 eV": {"value": 9.8e-17, "with_the_methods'_highest_and_lowest_ionisation_energies": [9.8e-17, 1.1e-16]}, "kT = 3 eV": {"value": 9.4e-16, "with_the_methods'_highest_and_lowest_ionisation_energies": [9.4e-16, 1e-15]}, "kT = 5 eV": {"value": 7.4e-15, "with_the_methods'_highest_and_lowest_ionisation_energies": [7.4e-15, 7.6e-15]}, "kT = 10 eV": {"value": 4.5e-14, "with_the_methods'_highest_and_lowest_ionisation_energies": [4.5e-14, 4.6e-14]}}, "on_G₀W₀'s_levels": {"G₀W₀_levels_[binding_eV,kinetic_eV,electrons,make-up]": [[9.7, 36.6, 1, "50% W 5d, 29% W 6s"], [11.5, 65.0, 2, "98% O 2p"], [12.2, 64.1, 2, "92% O 2p"], [12.5, 56.9, 2, "88% O 2p"], [13.2, 62.2, 2, "81% O 2p"], [13.6, 55.6, 2, "66% O 2p, 30% W 5d"], [14.2, 56.3, 4, "74% O 2p, 22% W 5d"], [14.9, 56.0, 2, "68% O 2p, 25% W 5d"], [18.8, 54.8, 2, "70% O 2p"], [28.2, 83.3, 3, "82% O 2s"], [28.6, 81.7, 1, "81% O 2s"], [32.0, 75.1, 2, "75% O 2s"], [51.1, 49.9, 4, "96% W 5p", "DFT's"], [51.6, 49.4, 2, "94% W 5p", "DFT's"], [86.8, 37.2, 2, "97% W 5s", "DFT's"], [523.8, 793.9, 6, "100% O 1s", "DFT's"]], "BEB_cross_section_Å²": {"10 eV": 0.0223, "12 eV": 0.19, "15 eV": 1.06, "20 eV": 3.12, "30 eV": 6.01, "50 eV": 8.66, "70 eV": 9.55, "100 eV": 9.69, "200 eV": 8.24, "500 eV": 5.12, "1000 eV": 3.18}, "its_peak": {"eV": 90, "Å²": 9.72}, "BEB_rate_coefficient_for_Maxwellian_electrons_m³_per_s": {"kT = 2 eV": 1.6e-16, "kT = 3 eV": 1.5e-15, "kT = 5 eV": 1.1e-14, "kT = 10 eV": 6e-14}, "agreement": "Its first level, at 9.65 eV, is 1% below ωB97M-V's vertical ionisation energy without its spin–orbit shift. Its peak is 20% above that on Hartree–Fock's levels, and its rate at kT = 3 eV is 60% above theirs."}, "in_ωB97M-V": {"dipole_moment_D": 3.97, "mean_polarisability_Å³": 7.19}, "atoms_in_ωB97X-D3(BJ)_Å": "W 0.000 0.000 0.000; O -0.704 -1.542 0.176; O -1.144 1.196 -0.403; O 1.768 0.092 -0.646; H 2.230 0.709 -1.216", "run_times": ["ωB97X-D3(BJ) relaxations of a neutral species, with its vibrations, and its single points in four functionals and with spin–orbit coupling, and its ions at that structure, its Hartree–Fock orbitals and its dipole in small fields, in PySCF (5 atoms): 599 s on 4 vCPUs (AMD EPYC).", "ωB97X-D3(BJ) single points of a neutral and its cation, with the neutral's Hartree–Fock orbitals and G0W0 levels, in PySCF (5 atoms): 21 s on 4 vCPUs (AMD EPYC)."]}